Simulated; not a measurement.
{"formula": "C11H11CdN3O8", "space_group": "P-1", "property": "Bader charges", "method": {"name": "r²SCAN+rVV10, with Bader's analysis of the density", "program": "our DFT code", "known_error": "In our tests on over 100 crystals, our DFT code's and VASP's mean charges of an element differed by 0.01 e in the median, and by about 0.3 e at most, in perchlorates, where our DFT code's match a calculation with all the electrons."}, "notes": ["Sites are numbered by element in the order of the structure's list, and are given only where an element's atoms differ by 0.05 e or more.", "A Bader charge is not an oxidation state: in a salt it's usually smaller, and in an alloy it also counts how the atoms share the space.", "Our own script averages the atoms' charges, and gives any maximum of the density on a bond between two like atoms of a non-metal or metalloid to those atoms.", "The remaining notes are on the crystal's structure and ground state.", "The gap in r²SCAN+rVV10 is typically 20 to 30% too narrow, by our tests."], "structure": {"cell": {"a": 8.944, "b": 9.408, "c": 9.417, "alpha": 115.02, "beta": 103.81, "gamma": 101.1}, "sites": [["Cd", "2i", 0.0336, 0.1915, 0.4623], ["C", "2i", 0.1176, 0.9138, 0.2826], ["C", "2i", 0.1411, 0.6769, 0.0425], ["C", "2i", 0.1487, 0.434, 0.7934], ["C", "2i", 0.1916, 0.7822, 0.215], ["C", "2i", 0.2083, 0.5524, 0.9783], ["C", "2i", 0.3153, 0.7686, 0.3255], ["C", "2i", 0.3008, 0.7562, 0.6918], ["C", "2i", 0.3287, 0.5348, 0.0881], ["C", "2i", 0.3408, 0.0186, 0.776], ["C", "2i", 0.3816, 0.6453, 0.2588], ["C", "2i", 0.4889, 0.0038, 0.8341], ["O", "2i", 0.0419, 0.4525, 0.6941], ["O", "2i", 0.0488, 0.9636, 0.1879], ["O", "2i", 0.1291, 0.9738, 0.4341], ["O", "2i", 0.1372, 0.3691, 0.3728], ["O", "2i", 0.2046, 0.3159, 0.743], ["O", "2i", 0.217, 0.1729, 0.1092], ["O", "2i", 0.4053, 0.2464, 0.4907], ["O", "2i", 0.4651, 0.5042, 0.6768], ["N", "2i", 0.2242, 0.8629, 0.6879], ["N", "2i", 0.4611, 0.8382, 0.7801], ["N", "2i", 0.5133, 0.6302, 0.3724], ["H", "2i", 0.0476, 0.6912, 0.9575], ["H", "2i", 0.0634, 0.4208, 0.3343], ["H", "2i", 0.1451, 0.1427, -0.0021], ["H", "2i", 0.1637, 0.0841, 0.1273], ["H", "2i", 0.177, 0.315, 0.2821], ["H", "2i", 0.2465, 0.6228, 0.6295], ["H", "2i", 0.3098, 0.1276, 0.7887], ["H", "2i", 0.3583, 0.8527, 0.4594], ["H", "2i", 0.381, 0.4378, 0.0411], ["H", "2i", 0.3914, 0.9054, 0.0887], ["H", "2i", 0.4495, 0.2104, 0.1964]], "relaxed_in": "r²SCAN+rVV10", "starting_structure": "a measured one from the Crystallography Open Database"}, "values": {"mean_charges_e": {"Cd": 1.38, "C": 0.5, "O": -1.06, "N": -0.76, "H": 0.35}, "charges_of_unlike_sites_e": {"C1": 1.72, "C2": -0.03, "C3": 1.72, "C4": 0.01, "C5": 0.0, "C6": 0.03, "C7": 1.06, "C8": 0.01, "C9": 0.42, "C10": 0.23, "C11": 0.38, "O1": -1.27, "O2": -1.28, "O3": -1.24, "O4": -1.25, "O5": -1.24, "O6": -1.24, "O7": -0.48, "O8": -0.49, "N1": -1.31, "N2": -1.35, "N3": 0.4, "H1": 0.1, "H2": 0.64, "H3": 0.62, "H4": 0.62, "H5": 0.63, "H6": 0.18, "H7": 0.13, "H8": 0.14, "H9": 0.13, "H10": 0.1, "H11": 0.53}, "mean_basin_volumes_Å3": {"Cd": 15.0, "C": 9.3, "O": 16.2, "N": 11.4, "H": 4.1}}, "ground_state": {"method": "r²SCAN+rVV10", "program": "our DFT code", "energy_above_hull_meV_per_atom": 261, "magnetic_order": "none"}, "notes_on_the_results": {"notes": ["The remaining notes are on the crystal's structure and ground state.", "Its volume ends 7% smaller than in the measured structure from which it began. The calculation leaves out thermal and zero-point expansion."]}, "run_times": {"this_property": ["Our DFT code, r²SCAN+rVV10 single point with Bader charges (68 atoms, 64 k-points): 52 s on 16 vCPUs (AMD EPYC)."]}}